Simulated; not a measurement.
{"formula": "MoO3", "space_group": "Pc", "property": "band gap under pressure", "method": {"name": "r²SCAN+rVV10, from cells of slightly less and more volume with the shape and atoms relaxed, at 0 K", "program": "dft", "known_error": "In our tests of r²SCAN on nine mostly stiff crystals without moments, the gap's dE/d ln V was on average 1.0 eV from the measured one and its dE/dP 7 meV per GPa, though a soft crystal's error per GPa can be many times that."}, "notes": ["The remaining notes are on the crystal's structure and ground state.", "The gap in r²SCAN+rVV10 is typically 20 to 30% too narrow, by our tests."], "caution": "Some of these results are doubtful; see the notes after them.", "structure": {"cell": {"a": 7.474, "b": 5.168, "c": 5.364, "beta": 90.73}, "sites": [["Mo", "2a", 0, 0.2684, 0], ["Mo", "2a", 0.4997, 0.2498, 0.0074], ["O", "2a", 0.0689, 0.452, 0.6666], ["O", "2a", -0.018, 0.0423, 0.2409], ["O", "2a", 0.2742, 0.1612, -0.0282], ["O", "2a", 0.5693, -0.0465, 0.7526], ["O", "2a", 0.4804, 0.548, 1.1624], ["O", "2a", 0.7732, 0.3379, 0.942]], "relaxed_in": "r²SCAN+rVV10", "starting_structure": "a calculated one from the Alexandria database"}, "values": {"gap_slope_with_pressure_meV_per_GPa": 24.3, "gap_slope_with_log_volume_eV": -0.97, "least_direct_gap_slope_with_log_volume_eV": -1.78, "hydrostatic_bulk_modulus_GPa": 40.0}, "ground_state": {"method": "r²SCAN+rVV10", "program": "dft", "energy_above_hull_meV_per_atom": 17, "band_gap_eV": 2.73, "magnetic_order": "none"}, "notes_on_the_results": {"notes": ["With 2% less and more volume (steps of 0.02 in ln V), and the shape and atoms relaxed, the pressure changes by +0.86 and −0.74 GPa, which is a bulk modulus of 40.0 GPa. Each 1% of volume changes a by 0.31%, b by 0.48% and c by 0.22%, and the angles too.", "The r²SCAN+rVV10 gap changes by +18 meV when squeezed and by −21 meV when stretched, so dE/d ln V is −0.97 eV and dE/dP is 24.3 meV per GPa.", "The least direct gap changes by +34 meV when squeezed and by −37 meV when stretched, so its dE/d ln V is −1.78 eV and its dE/dP is 44.6 meV per GPa.", "A slope of under 1 eV in the volume is within the method's error, so even its sign is unsure.", "The remaining notes are on the crystal's structure and ground state.", "The crystal's relaxation moved far from the starting structure.", "The crystal's strongest bonds, judged by their lengths, formed layers before its relaxation, and now form a three-dimensional network.", "The crystal lies 17 meV per atom above another structure of this formula, in space group P2_1/c."]}, "run_times": {"this_property": ["r²SCAN+rVV10 relaxation in a fixed cell, 9 runs (16 atoms, 200 k-points): from 14 s (1 step) to 35 s (6 steps) on 16 vCPUs (AMD EPYC), summing to 3.9 min.", "r²SCAN+rVV10 single point with band energies, 3 runs (16 atoms, 48 k-points, bands at 56 k-points): 7 to 10 s each on 16 vCPUs (AMD EPYC), summing to 25 s.", "Together these used 69 vCPU-minutes."]}}